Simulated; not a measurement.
{"formula": "Nb14AlSn", "space_group": "P4/mmm", "property": "orbital make-up of the electronic states", "method": {"name": "r²SCAN, with Löwdin's projections of the states", "program": "our DFT code", "known_error": "In our tests on 61 crystals, our DFT code and VASP agreed within 0.05 eV on a centre and 1 point on a share nine times in ten, but another choice of orbitals often changes a share by 10 to 60% of itself, and typically moves a centre by 0.1 eV, or by 0.3 for an early metal's d and 0.7 for a metal's p."}, "notes": ["Our DFT code projects the states on free atoms' orbitals, made orthogonal by Löwdin's method, and our own script averages over energy, so counts and shares are approximate.", "A shell's centre is the mean energy of the middle 80% of its filled states, over all its element's atoms, and its marks are the means around their 10% and 90% points. Its count includes its share of the bonds, so a formally empty shell has one too.", "Energies are from the Fermi level, and states are counted down to −17 eV. A shell may have gaps between its marks, so its centre is a mean and needn't be a level. Weight in a distant band can pull a mark far out, and the centre too.", "Densities of states are of both spins, and are converged to about 5%, except beside narrow peaks and in dips. Those at the Fermi level are averaged over about 0.1 eV, so beside a steep edge they take in its tail.", "The rest of the states lies in shells that aren't named, such as most elements' outer s, or in no orbital, as between the atoms. Most metals' empty p shells aren't projected on, so their neighbours' counts and shares take in part of that weight.", "These states are calculated without spin–orbit coupling, which would split Sn 5p."], "values": {"filled_shells": {"Nb 4d": {"electrons_per_atom": 4.2, "centre_eV": -1.76, "lower_mark_eV": -3.5, "upper_mark_eV": -0.4}, "Al 3p": {"electrons_per_atom": 2.3, "centre_eV": -2.52, "lower_mark_eV": -4.3, "upper_mark_eV": -0.7}, "Sn 5s": {"electrons_per_atom": 1.2, "centre_eV": -8.51, "lower_mark_eV": -8.8, "upper_mark_eV": -5.2}, "Sn 5p": {"electrons_per_atom": 2.8, "centre_eV": -3.35, "lower_mark_eV": -4.7, "upper_mark_eV": -1.0}}, "states_at_the_fermi_level_per_eV_per_atom": 0.97, "mean_states_per_eV_per_atom_in_ranges_from_the_fermi_level": {"−1.5 to 0 eV": 1.28, "−0.3 to 0 eV": 1.2, "0 to 0.3 eV": 0.85, "0 to 1.5 eV": 0.72}, "shares_at_the_fermi_level_percent": {"Nb 4d": 84, "Al 3p": 2, "Sn 5p": 1, "the rest": 12}, "states_at_the_fermi_level_per_eV_per_atom_of_its_element": {"Nb 4d": 0.94, "Al 3p": 0.29, "Sn 5s": 0.061, "Sn 5p": 0.22}}, "structure": {"cell": {"a": 6.632, "c": 6.597}, "sites": [["Nb", "1a", 0, 0, 0], ["Nb", "1c", 0.5, 0.5, 0], ["Nb", "2e", 0, 0.5, 0.5], ["Nb", "2f", 0, 0.5, 0], ["Nb", "8r", 0.2464, 0.2464, 0.2402], ["Al", "1b", 0, 0, 0.5], ["Sn", "1d", 0.5, 0.5, 0.5]], "relaxed_in": "r²SCAN", "starting_structure": "a calculated one from the Alexandria database"}, "ground_state": {"method": "r²SCAN", "program": "our DFT code", "energy_above_hull_meV_per_atom": 55, "magnetic_order": "none"}, "notes_on_the_results": {"notes": ["Within 1.5 eV of the Fermi level the density of states, per eV and atom and averaged over about 0.1 eV, is highest (1.64) at −1.40 eV. It stays above half of that from −2.63 to +0.18 eV, which reaches beyond those 1.5 eV. Within 1.5 eV of the Fermi level it is lowest (0.52) at the upper end of that range."]}, "run_times": {"this_property": ["Our DFT code, r²SCAN single point with density of states (16 atoms, 6×6×6 k-mesh, 10×10×10 k-mesh for the density of states): 77 s on 16 vCPUs (Intel Xeon)."]}}